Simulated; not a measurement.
{"formula": "SrY2O4", "space_group": "Pnma", "property": "point defect", "of": {"defect": "O vacancy", "site": ["O", "4c", 0.4853, 0.25, 0.2839]}, "method": {"name": "HSE06 supercell at one k-point, with the atoms relaxed from where r²SCAN left them after a search in PBEsol, and corrected for its size, with r²SCAN's changes of energy in a larger supercell of 168 atoms", "program": "VASP 6.6.1, with our DFT code for the band gap and the permittivities, and pydefect 0.10.1 for the correction", "known_error": "Seven anion vacancies' levels were 0.5 eV from measured ones on average; those tests had no larger supercell and no relaxation in the hybrid."}, "notes": ["An element's sites are numbered in the order in which the structure lists them.", "The remaining notes are on the crystal's structure and ground state.", "The gap in r²SCAN is typically 20 to 30% too narrow, by our tests."], "caution": "Some of these results are doubtful; see the notes after them.", "structure": {"cell": {"a": 10.072, "b": 3.409, "c": 11.92}, "sites": [["Sr", "4c", 0.2472, 0.25, 0.1496], ["Y", "4c", 0.0769, 0.25, 0.3879], ["Y", "4c", 0.0771, 0.25, 0.8895], ["O", "4c", 0.075, 0.25, 0.5773], ["O", "4c", 0.2886, 0.25, 0.8249], ["O", "4c", 0.3742, 0.25, 0.5199], ["O", "4c", 0.4853, 0.25, 0.2839]], "relaxed_in": "r²SCAN", "starting_structure": "a measured one from the Crystallography Open Database"}, "values": {"host_band_gap_eV": 5.34, "stable_charges": [2, 1, 0], "further_charges_may_be_stable": true, "transition_levels": [{"charges": "+2/+1", "above_valence_band_eV": 3.03, "below_conduction_band_eV": 2.31}, {"charges": "+1/0", "above_valence_band_eV": 4.24, "below_conduction_band_eV": 1.1}], "capture_of_a_carrier": {"charge_before": 1, "captures": "hole", "zero_phonon_line_eV": 3.03, "relaxation_energy_eV": 1.0, "mean_phonon_energy_meV": 48, "huang_rhys_factor": 20.7, "classical_barrier_to_nonradiative_capture_eV": 1.03, "emission_peak_if_radiative_eV": 2.03, "emission_width_at_300_K_eV": 0.6}}, "ground_state": {"method": "r²SCAN", "program": "our DFT code", "energy_above_hull_meV_per_atom": 0, "magnetic_order": "none"}, "notes_on_the_results": {"notes": ["Charges from +2 to 0 were calculated, in a supercell of 84 atoms whose images lie 10.1 Å apart. There, at one mean-value k-point, away from Γ, VASP relaxed 17 defect structures with PBEsol, and then, with r²SCAN, the best at each charge that the defect held. A relaxation stops, often at its first step in the second functional, once it is predicted to gain under 4 meV more in the first or 8 meV in the second, and that gain is counted. One that runs out of steps may have up to 50 meV left. The size correction (after Kumagai and Oba) uses a static permittivity of 17 to 22 by axis. Each of three sites of O had its own search through the charges. The numbers here are for the site O4, on which the defect costs least in r²SCAN, to within 0.1 eV, in mid-gap. Of the four sites that O has, only three were calculated.", "VASP then relaxed the perfect cell and three of the defect's structures in HSE06, on the same lattice. The perfect cell's atoms moved by up to 0.02 Å, which gained 0.03 eV, and the defect's structures were given the same moves beforehand. The valence-band top is the perfect cell's highest level, moved by r²SCAN's step from its k-point to the true top. The gap of 5.34 eV is HSE06's by our DFT code on r²SCAN's structure, plus the 0.03 eV by which relaxing widened it at the cell's k-point.", "With r²SCAN, VASP also relaxed the states that are stable or nearly so in a larger supercell, of 168 atoms whose images lie 14.4 Å apart, and corrected them likewise. That changed their energies by −0.04 eV at +2, −0.02 eV at +1 and 0.00 eV at 0. HSE06 wasn't run in that cell, and its energies at those charges are given the same changes.", "As the Fermi level rises through the gap, the defect's charge goes from +2 to +1, then 0. (+2/+1) lies 3.03 eV above the valence-band top and 2.31 eV below the conduction-band bottom. (+1/0) lies 4.24 eV above the valence-band top and 1.10 eV below the conduction-band bottom. No negative state was found to be stable in the gap.", "Counting from the valence-band top, the study from r²SCAN's energies, in HSE06's gap of 5.31 eV on r²SCAN's structure, has (+2/+1) at 3.01 eV; (+1/0) at 4.29 eV.", "At a charge of +2, its 3 nearest Y (at first 2.21 to 2.24 Å away) move about 0.25 Å outwards. At a charge of +1, with one unpaired electron and 70% of the atoms' spin on three Y, its 3 nearest Y (at first 2.21 to 2.24 Å away) move about 0.1 Å outwards. At a charge of 0, its 3 nearest Y (at first 2.21 to 2.24 Å away) move by under 0.05 Å on average.", "The defect's own relaxation in HSE06 gained 0.02 eV at +2, 0.02 eV at +1 and 0.02 eV at 0.", "At a charge of +1 the defect can capture a hole from the valence-band top, which frees 3.03 eV. The atoms then move, by 3.0 amu^½ Å in mass-weighted distance, and give 1.00 eV to phonons, so the emission peaks at 2.03 eV. Of that relaxation, 0.36 eV is the correction for the cell's size, mostly for the ions' polarisation beyond it. The motion and its forces are only those within the cell. By the forces that set off that motion, the phonons' mean energy is 48 meV, and so the Huang–Rhys factor is 21. That makes the band 0.52 eV wide at half its height in the cold, and 0.60 eV at 300 K. The two states' parabolas cross 1.0 eV up, which is the classical barrier to capture without light. Any error in HSE06's gap passes into these energies. Stiff modes rule the phonons' mean energy, so the Huang–Rhys factor is a lower bound. In our one test, HSE06 put the emission of C in GaN 0.6 eV too low.", "No run was made at a negative charge, since the search stops where PBEsol shows no level of the defect's own for more electrons, so such a state isn't ruled out.", "The levels on the other sites are only for information, and are from r²SCAN's energies in the first supercell, counted from HSE06's valence-band top. On O1 it costs 0.03 eV more in mid-gap, and has (+2/+1) at 3.00 eV; (+1/0) at 4.17 eV. On O2 it costs 0.68 eV more in mid-gap, and has (+2/+1) at 2.40 eV; (+1/0) at 3.85 eV. Another site is within 0.1 eV of the cheapest somewhere in the gap, and its donor level may differ from the reported site's by over 0.25 eV, so the real crystal may have both sites' levels.", "HSE06 often makes so wide a gap too narrow, by a few tenths of an eV or, in the widest, by over 2 eV, so levels may lie further from one edge or both than is given, and one just inside the true gap may be missed."]}, "run_times": {"this_property": ["Our DFT code, r²SCAN single point (28 atoms, 24 k-points): 5 s on 16 vCPUs (AMD EPYC).", "Our DFT code, HSE06 single point with band energies (28 atoms, 12 k-points, bands at 5 k-points): 2.6 min on 16 vCPUs (AMD EPYC).", "Our DFT code, r²SCAN single point with band energies (28 atoms, 48 k-points, bands at 4 k-points): 25 s on 4 vCPUs (Intel Xeon 6975P-C).", "Our DFT code, r²SCAN DFPT Γ-point phonons, permittivity and Born charges with their ground state (28 atoms, 24 k-points, further k-points of its own for the field's response): 80 s on 16 vCPUs (AMD EPYC).", "pydefect, finite-size charge corrections, 23 runs: 2 to 3 s each on 4 vCPUs, summing to 52 s.", "Its runs, timed or not, include those on the perfect crystal, and the semilocal search for the defect's structures."]}}